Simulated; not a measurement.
{"formula": "RhCu3Ga3", "space_group": "P6_3/m", "property": "relaxed structure and formation energy", "method": {"name": "r²SCAN", "program": "dft", "known_error": "On alloys and other crystals with few anions or none in our tests, it missed measured formation enthalpies by 0.05 eV per atom and volumes by 1.5% on average. Its competing phases and elements may have used any of our builds. Put on one zero, their energies agreed within 0.13 meV per atom in nine of ten, but about one magnetic run in fifty ended in another state."}, "notes": ["A learned potential took the relaxation's first steps, and DFT finished it. No distortion of lower symmetry was looked for, except any that an order of spins or orbitals brings, so the crystal may be unstable against one.", "The hull is built from a list of measured and predicted phases of these elements, in the same method. Most of those were relaxed by a learned potential and then loosely by DFT, which in a few left the potential's cell as it was.", "In our tests the cohesive energies of 22 transition metals missed by 0.4 eV per atom on average, and a compound carries its elements' errors in proportion.", "The states at the Fermi level are averaged over about 0.1 eV.", "The formation energy is relative to fcc Rh, fcc Cu and α-Ga.", "Our list of phases has no other structure of this formula, so none was compared."], "structure": {"cell": {"a": 7.161, "c": 4.133}, "sites": [["Rh", "2c", "1/3", "2/3", 0.25], ["Cu", "6h", 0.0503, 0.2277, 0.25], ["Ga", "6h", 0.4513, 0.364, 0.25]], "relaxed_in": "r²SCAN", "before_relaxation": {"source": "a calculated one from the Alexandria database", "space_group": "P6_3/m", "cell": {"a": 7.264, "c": 4.184}, "sites": [["Rh", "2c", "1/3", "2/3", 0.25], ["Cu", "6h", 0.0522, 0.2278, 0.25], ["Ga", "6h", 0.4517, 0.363, 0.25]]}}, "values": {"formation_energy_eV_per_atom": -0.248, "energy_above_hull_meV_per_atom": 67, "cohesive_energy_eV_per_atom": 3.91, "band_gap_eV": 0.0, "states_at_fermi_level_per_eV_per_atom": 0.36, "unenhanced_sommerfeld_coefficient_mJ_per_K2_per_mol_of_atoms": 0.85, "density_g_per_cm3": 9.1, "volume_Å3_per_atom": 13.11, "magnetic_order": "none", "dimensions_of_bonding": 3, "is_polar": false, "nearest_neighbours_Å": {"Cu–Ga": 2.53, "Rh–Ga": 2.65}, "neighbours": {"Rh": "9 Ga (6 at 2.65 and 3 at 2.69 Å) and 3 Cu at 2.76 Å [anticuboctahedron]", "Cu": "5 Ga at 2.53 to 2.92 Å, 6 Cu (4 at 2.54 and 2 at 2.57 Å) and 1 Rh at 2.76 Å [anticuboctahedron]", "Ga": "5 Cu at 2.53 to 2.92 Å, 3 Rh (2 at 2.65 and 1 at 2.69 Å) and 4 Ga (2 at 2.68 and 2 at 2.88 Å) [anticuboctahedron]"}, "lowest_mixture_of_other_formulas": [{"formula": "Cu9Ga4", "space_group": "P-43m", "share_of_atoms": 0.619, "formation_energy_eV_per_atom": -0.118, "structure_is_from": "the Materials Project"}, {"formula": "Rh3Ga5", "space_group": "P-1", "share_of_atoms": 0.381, "formation_energy_eV_per_atom": -0.633, "structure_is_from": "the Materials Project"}], "energy_above_that_mixture_meV_per_atom": 67}, "notes_on_the_results": {"notes": ["No lower state came from starting with parallel or opposed spins."]}, "run_times": {"relaxation_and_ground_state": ["The learned potential PET-MAD, first guess at the structure, which DFT may not use (14 atoms): 13 s on 4 vCPUs (AMD EPYC).", "r²SCAN single point, 9 runs (14 atoms): from 13 s (250 k-points, light settings) to 36 s (360 k-points, light settings) on 4 vCPUs (Intel Xeon), summing to 4.0 min.", "r²SCAN single point, 4 runs: from 6 s (14 atoms, 588 k-points) to 92 s (28 atoms, 162 k-points, spin-polarised, light settings) on 16 vCPUs (Intel Xeon), summing to 3.5 min.", "r²SCAN relaxation, 2 runs (14 atoms): 11 s (243 k-points, 4 steps) and 22 s (588 k-points, 5 steps) on 16 vCPUs (Intel Xeon).", "r²SCAN single point with band energies (14 atoms, 360 k-points, bands at 151 k-points): 23 s on 16 vCPUs (Intel Xeon).", "Together these used 88 vCPU-minutes."]}}